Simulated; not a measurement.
{"formula": "Rb4KCd3F12", "space_group": "Im-3m", "property": "orbital make-up of the electronic states", "method": {"name": "r²SCAN, with Löwdin's projections of the states", "program": "our DFT code", "known_error": "In our tests on 61 crystals, our DFT code and VASP agreed within 0.05 eV on a centre and 1 point on a share nine times in ten, but another choice of orbitals often changes a share by 10 to 60% of itself, and typically moves a centre by 0.1 eV, or by 0.3 for an early metal's d and 0.7 for a metal's p."}, "notes": ["Our DFT code projects the states on free atoms' orbitals, made orthogonal by Löwdin's method, and our own script averages over energy, so counts and shares are approximate.", "A shell's centre is the mean energy of the middle 80% of its filled states, over all its element's atoms, and its marks are the means around their 10% and 90% points. Its count includes its share of the bonds, so a formally empty shell has one too.", "What a shell has below the lowest energy that is counted, as in the 2s bands of N, O and F, is left out, so its count can be short.", "In our tests against measurement (in arXiv:1505.05245 and arXiv:2007.11150), r²SCAN put the d states of Zn and Cd 1.6 to 3.2 eV too high.", "Energies are from the Fermi level, and states are counted down to −12 eV, or −17 for Rb 4p, K 3p and Cd 4d. A shell may have gaps between its marks, so its centre is a mean and needn't be a level. Weight in a distant band can pull a mark far out, and the centre too.", "Densities of states are of both spins, and are converged to about 5%, except beside narrow peaks and in dips. Those at the Fermi level are averaged over about 0.1 eV, so beside a steep edge they take in its tail.", "The empty d shells of Rb and K aren't projected on, though those of Ca, Sr and Ba are. So the other atoms' figures take in part of that weight, and can read up to about a fifth higher than they would beside one of those three.", "The rest of the states lies in shells that aren't named, such as most elements' outer s, or in no orbital, as between the atoms. Most metals' empty p shells aren't projected on, so their neighbours' counts and shares take in part of that weight.", "These states are calculated without spin–orbit coupling, which would split Rb 4p.", "The remaining notes are on the crystal's structure and ground state.", "Without a U, r²SCAN can turn an insulating oxide or halide with moments into a metal.", "r²SCAN can give a metal moments that are too large, or that the real one lacks, and can choose the wrong order."], "caution": "The crystal's structure or ground state is in some doubt; see the notes after the results.", "values": {"filled_shells": {"Rb 4p": {"electrons_per_atom": 6.0, "centre_eV": -8.1, "lower_mark_eV": -8.2, "upper_mark_eV": -8.0}, "K 3p": {"electrons_per_atom": 5.9, "centre_eV": -9.61, "lower_mark_eV": -9.7, "upper_mark_eV": -8.9}, "Cd 4d": {"electrons_per_atom": 9.8, "centre_eV": -5.41, "lower_mark_eV": -6.1, "upper_mark_eV": -2.9}, "F 2p": {"electrons_per_atom": 5.8, "centre_eV": -1.79, "lower_mark_eV": -3.8, "upper_mark_eV": -1.1}}, "states_at_the_fermi_level_per_eV_per_atom": 0.29, "mean_states_per_eV_per_atom_in_ranges_from_the_fermi_level": {"−1.5 to 0 eV": 0.86, "−0.3 to 0 eV": 0.37, "0 to 0.3 eV": 0.17, "0 to 1.5 eV": 0.035}, "shares_at_the_fermi_level_percent": {"F 2p": 75, "Cd 4d": 23, "the rest": 2}, "states_at_the_fermi_level_per_eV_per_atom_of_its_element": {"Cd 4d": 0.44, "F 2p": 0.36}}, "structure": {"cell": {"a": 8.975}, "sites": [["Rb", "8c", 0.25, 0.25, 0.25], ["K", "2a", 0, 0, 0], ["Cd", "6b", 0, 0.5, 0.5], ["F", "12d", 0.25, 0, 0.5], ["F", "12e", 0.2692, 0, 0]], "relaxed_in": "r²SCAN", "starting_structure": "a calculated one from the Alexandria database"}, "ground_state": {"method": "r²SCAN", "program": "our DFT code", "energy_above_hull_meV_per_atom": 16, "magnetic_order": "ferromagnetic", "kind_of_order_is_decided_in_this_method": false}, "notes_on_the_results": {"notes": ["Within 1.5 eV of the Fermi level the density of states, per eV and atom and averaged over about 0.1 eV, is highest (3.67) at −1.45 eV. It stays above half of that from −1.88 to −1.23 eV, which reaches beyond those 1.5 eV. Within 1.5 eV of the Fermi level it is lowest (0.000) at the upper end of that range.", "The remaining notes are on the crystal's structure and ground state.", "The ground state's Fermi level lies about 0.2 eV below a gap of about 4.8 eV, with 1 hole between them for every 20 atoms. A functional without exact exchange, or a high symmetry, can spread out a carrier that the real crystal traps."]}, "run_times": {"this_property": ["Our DFT code, r²SCAN single point with density of states (20 atoms, 6×6×6 k-mesh, 11×11×11 k-mesh for the density of states, spin-polarised): 61 s on 16 vCPUs (Intel Xeon)."]}}